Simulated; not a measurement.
{"material": "amorphous P₂O₅", "nominal_atomic_percent": {"O": 71.43, "P": 28.57}, "how_its_cells_were_made": "The learned potential PET-MAD-S 1.6 cooled 6 melts of about 98 atoms (starting temperature 2600 to 3500 K) at 58 to 77 K/ps, with its pressure corrected to DFT's, to 45% of their starting temperature, and then to 300 K in a few ps. VASP, in r²SCAN+rVV10 without spin, then relaxed each glass's atoms and volume at 0 K. Springs kept the hot anions from pairing. So fast a quench leaves more disorder than a real glass has, and the composition may really crystallise or unmix.", "cell": "Number 4 of 6. One cell's values scatter about the glass's.", "atoms_in_the_cell": {"O": 70, "P": 28}, "structure": {"method": "A learned potential's quench, last relaxed in r²SCAN+rVV10 by our DFT code.", "cubic_cell_side_angstrom": 11.152, "positions_angstrom": {"O": [[5.08, 1.64, 10.45], [9.27, 8.72, 10.33], [10.36, 2.03, 9.25], [0.59, 10.8, 4.66], [8.9, 10.68, 3.4], [3.06, 11.08, 3.92], [6.21, 3.22, 3.8], [7.91, 10.52, 5.7], [0.84, 8.69, 0.19], [1.57, 8.68, 6.58], [4.38, 10.42, 1.87], [2.56, 7.93, 8.88], [5.92, 0.16, 7.1], [2.63, 3.37, 6.54], [1.11, 3.56, 9.3], [0.25, 8.57, 8.83], [8.69, 0.78, 10.59], [7.66, 6.96, 8.43], [7.96, 4.82, 9.8], [7.5, 6.65, 1.88], [7.91, 9.2, 1.69], [9.26, 8.87, 7.76], [4.04, 8.36, 3.78], [3.86, 6.79, 7.2], [1.18, 1.44, 7.93], [8.3, 0.96, 8.12], [6.38, 0.2, 3.45], [2.59, 4.43, 0.11], [5.49, 9.57, 5.46], [10.02, 6.1, 8.7], [5.51, 2.36, 8.01], [8.3, 4.04, 5.03], [1.62, 7.91, 2.53], [8.33, 1.79, 4.08], [0.68, 6.65, 4.34], [5.55, 7.11, 5.44], [3.29, 8.44, 0.83], [10.15, 3.13, 6.61], [3.47, 5.87, 4.99], [8.0, 1.08, 1.71], [1.17, 5.95, 6.74], [1.68, 1.91, 4.66], [1.91, 10.26, 1.86], [2.33, 5.59, 2.8], [3.25, 3.66, 4.0], [5.67, 8.35, 1.27], [10.23, 8.61, 2.73], [4.54, 1.7, 5.67], [2.53, 0.16, 6.29], [3.61, 0.9, 8.45], [10.28, 10.72, 9.05], [2.98, 1.45, 1.87], [2.0, 10.26, 8.51], [4.85, 9.87, 10.53], [4.66, 6.71, 9.66], [10.1, 5.46, 5.58], [2.54, 5.46, 8.88], [8.19, 7.51, 5.94], [3.57, 3.29, 9.13], [4.86, 5.4, 2.87], [11.14, 5.93, 1.91], [9.87, 10.64, 1.17], [6.81, 9.05, 7.5], [0.98, 4.24, 4.8], [5.34, 4.8, 6.46], [8.33, 4.84, 7.3], [7.0, 2.26, 6.1], [6.61, 8.37, 3.59], [1.43, 1.25, 10.42], [10.33, 2.01, 1.02]], "P": [[3.54, 6.69, 8.74], [5.31, 8.35, 4.47], [2.49, 4.22, 9.84], [6.97, 7.97, 2.07], [7.31, 2.9, 4.66], [5.64, 1.65, 6.59], [9.3, 4.26, 6.27], [9.34, 0.97, 0.88], [4.6, 9.33, 0.7], [4.52, 2.05, 9.19], [8.64, 5.61, 8.78], [2.22, 3.31, 5.16], [8.01, 7.96, 7.31], [3.62, 5.14, 3.54], [1.0, 6.47, 2.79], [1.8, 8.8, 1.26], [6.68, 10.14, 6.36], [2.33, 0.42, 7.79], [4.63, 5.99, 6.06], [9.33, 9.64, 2.28], [0.5, 5.61, 5.51], [7.75, 0.6, 3.22], [1.84, 0.35, 4.82], [1.55, 8.76, 8.02], [9.3, 0.83, 9.15], [0.75, 2.04, 9.41], [3.1, 0.08, 2.3], [9.96, 9.12, 9.13]]}}, "density": {"method": "The volume that VASP's r²SCAN+rVV10 gave after the learned potential's quench.", "known_error": "It was 4% from the measured density (root mean square) in 45 oxide glasses and dense films.", "g_per_cm3": 2.38}, "thermal_conductivity": {"method": "Calculated by the harmonic theory of Allen and Feldman, in r²SCAN+rVV10 without spin, by our plane-wave PAW DFT code. That relaxed the cell's atoms again at its volume, to 0.003 eV/Å, and found its force constants by perturbation theory, at 500 eV and Γ. They were interpolated to 4×4×4 wavevectors, with the long-ranged forces of the Born charges. A mode's diffusivity sums its couplings to the others by the heat flux, and we gave that sum's delta function a Gaussian's standard deviation of 1.5 meV, which is four spacings of the lower half of the modes. The modes have Bose–Einstein statistics, and the structure is frozen at every temperature. Anharmonicity, the long free paths of sound waves, any electrons' heat and a film's interfaces are left out.", "known_error": "It usually reads low, and it failed its check on films. For about 55 bulk oxide glasses at room temperature, it gave a median 0.8 of the measured value, and 0.65 to 1.1 for eight in ten. About a quarter of those were measured as diffusivities, which we multiplied by our own heat capacities. For 19 oxide and nitride films the median was 0.8 too, but that range was 0.5 to 1.6, and it predicted the changes between one laboratory's films no better than assuming none. In–Zn and In–Ga–Zn oxides read 0.45 to 0.75, and no oxide of Hf or Zr could be checked. Other temperatures are nearly unchecked, and the cold values can be much lower still, as Si₃N₄'s was at 100 K.", "cautions": ["Some of these results are doubtful; see the notes after them."], "at_300_k_w_per_m_k": 0.475, "along_x_y_and_z_at_300_k_w_per_m_k": [0.441, 0.614, 0.372], "by_temperature_w_per_m_k": {"100 K": 0.241, "150 K": 0.324, "200 K": 0.387, "250 K": 0.437, "300 K": 0.475, "400 K": 0.532, "500 K": 0.57, "600 K": 0.595}, "notes_on_the_results": {"cautions": ["In this cell, some interpolated modes away from Γ are imaginary, and are left out."]}}, "dielectric_response": {"method": "Perturbation theory in r²SCAN+rVV10 by our DFT code, on a shifted 2×2×2 mesh, with the ions' part from the harmonic modes at Γ. One soft mode can dominate that part in a cell.", "known_error": "These weren't themselves checked against measurements. In 356 oxide cells both constants were a median 2% above those of a method in VASP, whose static constant erred by about 25% against measured oxides. That one was 1.6 to 1.8 times too high for five of nine films with much La or Zr, and only 0.4 to 0.6 of the four highest measured constants, those of Nb₂O₅, SrTa₂O₆, LaLuO₃ and a bismuth borate.", "electronic_dielectric_constant": 2.27, "static_dielectric_constant": 4.54, "mean_born_charges_e": {"O": -1.39, "P": 3.47}}, "run_times": ["r²SCAN+rVV10 relaxation, perturbation theory with a field and Allen–Feldman sums in our DFT code (98 atoms): 485 s on 16 vCPUs (AMD EPYC)."]}